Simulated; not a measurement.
{"formula": "Zn4InGaO7", "space_group": "P6_3/mmc", "property": "electric field gradients and quadrupole couplings", "method": {"name": "r²SCAN", "program": "dft", "known_error": "In our tests on 74 crystals, 83 quadrupole couplings of various elements lay typically 10% from the measured ones, and within 25% four times in five, though small ones can be far off."}, "notes": ["The gradients are for atoms at rest. Vzz is the tensor's principal value of largest size. A coupling is the size of eQVzz/h, for the isotope's tabulated quadrupole moment Q (Stone, IAEA, INDC(NDS)-0833, 2021). A site's number counts its element's sites in the structure's order.", "Spin–orbit coupling is left out, which can move the gradients at and beside In. In our tests it moved some heavy elements' by next to nothing, and Bi's in Bi₂Se₃ by over half.", "The remaining notes are on the crystal's structure and ground state.", "The gap of an oxide of Zn, Cd, In or tetravalent Sn in r²SCAN is often half the real one."], "values": {"sites": {"Zn1": {"Vzz_1e21_V_per_m2": -0.81, "asymmetry": 0.0, "isotope": "67Zn", "quadrupole_coupling_size_MHz": 2.39, "highest_NQR_line_MHz": 0.717}, "Zn2": {"Vzz_1e21_V_per_m2": -0.24, "asymmetry": 0.0, "isotope": "67Zn", "quadrupole_coupling_size_MHz": 0.707, "highest_NQR_line_MHz": 0.212}, "In": {"Vzz_1e21_V_per_m2": 6.83, "asymmetry": 0.0, "isotope": "115In", "quadrupole_coupling_size_MHz": 127, "highest_NQR_line_MHz": 21.2}, "Ga": {"Vzz_1e21_V_per_m2": -4.35, "asymmetry": 0.0, "Vzz_axis": "along c (towards a neighbouring O)", "isotope": "69Ga", "quadrupole_coupling_size_MHz": 18.0, "highest_NQR_line_MHz": 8.99}, "O1": {"Vzz_1e21_V_per_m2": -10.6, "asymmetry": 0.0, "isotope": "17O", "quadrupole_coupling_size_MHz": 6.55, "highest_NQR_line_MHz": 1.97}, "O2": {"Vzz_1e21_V_per_m2": -0.5, "asymmetry": 0.0, "isotope": "17O", "quadrupole_coupling_size_MHz": 0.311, "highest_NQR_line_MHz": 0.093}, "O3": {"Vzz_1e21_V_per_m2": 1.02, "asymmetry": 0.0, "isotope": "17O", "quadrupole_coupling_size_MHz": 0.629, "highest_NQR_line_MHz": 0.189}, "O4": {"Vzz_1e21_V_per_m2": 1.36, "asymmetry": 0.0, "isotope": "17O", "quadrupole_coupling_size_MHz": 0.841, "highest_NQR_line_MHz": 0.252}}}, "structure": {"cell": {"a": 3.279, "c": 32.831}, "sites": [["Zn", "4e", 0, 0, 0.1713], ["Zn", "4f", "1/3", "2/3", 0.0928], ["In", "2a", 0, 0, 0], ["Ga", "2c", "1/3", "2/3", 0.25], ["O", "2b", 0, 0, 0.25], ["O", "4e", 0, 0, 0.1114], ["O", "4f", "1/3", "2/3", 0.0331], ["O", "4f", "1/3", "2/3", 0.19]], "relaxed_in": "r²SCAN", "starting_structure": "a calculated one from the Materials Project"}, "ground_state": {"method": "r²SCAN", "program": "dft", "energy_above_hull_meV_per_atom": 13, "magnetic_order": "none"}, "notes_on_the_results": {"notes": ["By Löwdin's projections, Ga's p orbital along the axis of Vzz holds 0.47 electrons, and the two across it 0.42 each on average. These counts move charge from anions to cations, so they compare only between sites with like neighbours, and to about 0.03 electron. So small an imbalance says little about the gradient."]}, "run_times": {"this_property": ["r²SCAN single point with electric field gradients (26 atoms, 242 k-points): 40 s on 4 vCPUs (Intel Xeon).", "r²SCAN single point (26 atoms, 242 k-points): 59 s on 4 vCPUs (Intel Xeon).", "Together these used 6.6 vCPU-minutes."]}}